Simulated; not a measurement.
{"formula": "Cd4AsTe2I", "space_group": "I-42m", "property": "effective masses", "method": {"name": "r²SCAN+rVV10 without spin–orbit coupling or phonons, as the bare bands' conductivity masses, averaged over each edge's carriers at 300 K", "program": "The DFT code and BoltzTraP2 26.3.1", "known_error": "In our tests against HSE06 with spin–orbit coupling, r²SCAN's mean masses were 8% off for the electrons of 12 semiconductors and 13% off for the holes of nine, which were mostly too light."}, "notes": ["A carrier's mass is the harmonic mean over directions.", "The distance to the next band is the least at one k-point, among the states within 0.1 eV of the edge.", "Spin–orbit coupling on its heavy atoms can change the masses markedly.", "Spin–orbit coupling splits a degenerate valence top, and can make the holes' density-of-states mass lighter.", "The remaining notes are on the crystal's structure and ground state.", "Without spin–orbit coupling, a narrow gap in r²SCAN+rVV10 of a compound of Sb, Te, Hg or Tl can be too wide as well as too narrow.", "With spin–orbit coupling a gap in r²SCAN+rVV10 is usually too narrow, so it needn't be nearer the real one than the gap without."], "structure": {"cell": {"a": 6.471, "c": 12.959}, "sites": [["Cd", "8i", 0.2165, 0.2165, 0.125], ["As", "2a", 0, 0, 0], ["Te", "4d", 0, 0.5, 0.25], ["I", "2b", 0, 0, 0.5]], "relaxed_in": "r²SCAN+rVV10", "starting_structure": "a calculated one from the Alexandria database"}, "values": {"electron_mass_mₑ": 0.11, "electron_masses_by_direction_mₑ": {"in the ab plane": 0.1, "along c": 0.11}, "electron_density_of_states_mass_mₑ": 0.1, "effective_density_of_conduction_states_at_300_K_per_cm3": 8.1e+17, "conduction_bottom_at": "Γ", "distance_to_the_next_conduction_band_eV": 1.59, "hole_mass_mₑ": 0.61, "hole_masses_by_direction_mₑ": {"in the ab plane": 0.56, "along c": 0.74}, "hole_density_of_states_mass_mₑ": 1.9, "effective_density_of_valence_states_at_300_K_per_cm3": 6.7e+19, "valence_top_at": "Γ", "distance_to_the_next_valence_band_eV": 0.0}, "ground_state": {"method": "r²SCAN+rVV10", "program": "dft", "energy_above_hull_meV_per_atom": 15, "magnetic_order": "none"}, "notes_on_the_results": {"notes": ["Two bands meet at the valence top, to within 5 meV."]}, "run_times": {"this_property": ["r²SCAN+rVV10 single point with band energies (8 atoms, 32 k-points, bands at 27 k-points): 21 s on 4 vCPUs (Intel Xeon).", "r²SCAN+rVV10 single point with band energies, 5 runs (8 atoms, 32 k-points): from 16 s (bands at 254 k-points) to 50 s (bands at 253 k-points) on 16 vCPUs, summing to 2.6 min.", "BoltzTraP2, band interpolation and Boltzmann transport (8 atoms, 4 bands, 655 irreducible k-points): 12 s on 4 vCPUs (AMD EPYC).", "Together these used 45 vCPU-minutes."]}}